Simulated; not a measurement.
{"series": "Core levels after a step on bare Ta(110): M(NMe₂)₄ dissociates at its bond to NMe₂", "what_changes": "the central atom M", "about": "These values are gathered from the members' own records, and the series may have further members that aren't given here. A pair of members is compared in the methods that have both. The methods disagree on it if two put it in opposite orders, each by more than any stated margin, and it's otherwise too close to tell if one is within that margin. Signs are counted likewise. A percentage is null where the mean size is within the margin. Agreement between methods doesn't show that they're right.", "quantities": [{"quantity": "N 1s binding energy from the Fermi level, in eV", "methods_and_checks": ["Plane-wave PAW DFT in VASP 6.6.1, as the difference of total energies with and without a core hole, corrected on a surface for the hole's periodic images. Each functional takes the same structure, which r²SCAN+rVV10 in our DFT code relaxed, mostly from a learned potential's proposal. Each element's binding energies are tied to one measured line, so the functionals' agreement on their size shows little, and it's their changes between members that test them. The runs have a frozen core, and on our test molecules r²SCAN's 2p shifts of Al, Si, P and S were on average 6 to 7% larger than all-electron PySCF's, by up to 0.6 eV, and some metals' were off by as large a share or more. A small shift whose initial- and final-state parts nearly cancel can be off by a larger one. A member with unlike atoms of an element gives the sort that its note names. Unless the quantity names an element, that atom can be of another element from one member to the next, as the one that binds comes first. Outside metals each face has its own zero, its vacuum level, so a change of binding energy between faces includes that of their potentials, and spectra wouldn't show it as it stands. Members can differ in their site and coverage, and their own records have the known errors."], "members": [{"member": "Hf", "note": "1s of N in C2H6N, bonded to 2 C, and to 2 Ta of the surface; its sort is unchecked against measurements", "r²SCAN": 398.59, "RPBE": 398.6, "PBEsol": 398.74}, {"member": "Ti", "note": "1s of N in C2H6N, bonded to 2 C, and to 2 Ta of the surface; its sort is unchecked against measurements", "r²SCAN": 398.58, "RPBE": 398.59, "PBEsol": 398.74}], "agreement": {"margin": 0.1, "all methods": {"on_each_member's_sign": {"agree": 2, "disagree": 0}, "on_each_pair's_order": {"agree": 0, "disagree": 0, "too_close_to_tell": 1}}, "RPBE against r²SCAN": {"on_each_member's_sign": {"agree": 2, "disagree": 0}, "on_each_pair's_order": {"agree": 0, "disagree": 0, "too_close_to_tell": 1}, "mean_difference": 0.01, "mean_absolute_difference_as_percent_of_the_mean_size": 0.0, "mean_absolute_difference_in_changes_between_members_as_percent_of_their_mean_size": null}, "PBEsol against r²SCAN": {"on_each_member's_sign": {"agree": 2, "disagree": 0}, "on_each_pair's_order": {"agree": 0, "disagree": 0, "too_close_to_tell": 1}, "mean_difference": 0.155, "mean_absolute_difference_as_percent_of_the_mean_size": 0.0, "mean_absolute_difference_in_changes_between_members_as_percent_of_their_mean_size": null}}}, {"quantity": "C 1s binding energy from the Fermi level, in eV", "methods_and_checks": ["Plane-wave PAW DFT in VASP 6.6.1, as the difference of total energies with and without a core hole, corrected on a surface for the hole's periodic images. Each functional takes the same structure, which r²SCAN+rVV10 in our DFT code relaxed, mostly from a learned potential's proposal. Each element's binding energies are tied to one measured line, so the functionals' agreement on their size shows little, and it's their changes between members that test them. The runs have a frozen core, and on our test molecules r²SCAN's 2p shifts of Al, Si, P and S were on average 6 to 7% larger than all-electron PySCF's, by up to 0.6 eV, and some metals' were off by as large a share or more. A small shift whose initial- and final-state parts nearly cancel can be off by a larger one. A member with unlike atoms of an element gives the sort that its note names. Unless the quantity names an element, that atom can be of another element from one member to the next, as the one that binds comes first. Outside metals each face has its own zero, its vacuum level, so a change of binding energy between faces includes that of their potentials, and spectra wouldn't show it as it stands. Members can differ in their site and coverage, and their own records have the known errors."], "members": [{"member": "Hf", "note": "1s of C in C2H6N, bonded to 3 H and N; its sort is unchecked against measurements", "r²SCAN": 285.48, "RPBE": 285.42, "PBEsol": 285.39}, {"member": "Ti", "note": "1s of C in C2H6N, bonded to 3 H and N; its sort is unchecked against measurements", "r²SCAN": 285.48, "RPBE": 285.43, "PBEsol": 285.39}], "agreement": {"margin": 0.1, "all methods": {"on_each_member's_sign": {"agree": 2, "disagree": 0}, "on_each_pair's_order": {"agree": 0, "disagree": 0, "too_close_to_tell": 1}}, "RPBE against r²SCAN": {"on_each_member's_sign": {"agree": 2, "disagree": 0}, "on_each_pair's_order": {"agree": 0, "disagree": 0, "too_close_to_tell": 1}, "mean_difference": -0.055, "mean_absolute_difference_as_percent_of_the_mean_size": 0.0, "mean_absolute_difference_in_changes_between_members_as_percent_of_their_mean_size": null}, "PBEsol against r²SCAN": {"on_each_member's_sign": {"agree": 2, "disagree": 0}, "on_each_pair's_order": {"agree": 0, "disagree": 0, "too_close_to_tell": 1}, "mean_difference": -0.09, "mean_absolute_difference_as_percent_of_the_mean_size": 0.0, "mean_absolute_difference_in_changes_between_members_as_percent_of_their_mean_size": null}}}, {"quantity": "shift from the substrate's own line, of a surface atom that the species has changed, in eV", "methods_and_checks": ["Plane-wave PAW DFT in VASP 6.6.1, as the difference of total energies with and without a core hole, corrected on a surface for the hole's periodic images. Each functional takes the same structure, which r²SCAN+rVV10 in our DFT code relaxed, mostly from a learned potential's proposal. Each element's binding energies are tied to one measured line, so the functionals' agreement on their size shows little, and it's their changes between members that test them. The runs have a frozen core, and on our test molecules r²SCAN's 2p shifts of Al, Si, P and S were on average 6 to 7% larger than all-electron PySCF's, by up to 0.6 eV, and some metals' were off by as large a share or more. A small shift whose initial- and final-state parts nearly cancel can be off by a larger one. A member with unlike atoms of an element gives the sort that its note names. Unless the quantity names an element, that atom can be of another element from one member to the next, as the one that binds comes first. Outside metals each face has its own zero, its vacuum level, so a change of binding energy between faces includes that of their potentials, and spectra wouldn't show it as it stands. Members can differ in their site and coverage, and their own records have the known errors."], "members": [{"member": "Hf", "note": "4f7/2 of surface Ta bonded to 10 Ta, and to N of the species; its sort is unchecked against measurements", "r²SCAN": 0.6, "RPBE": 0.56, "PBEsol": 0.57}, {"member": "Ti", "note": "4f7/2 of surface Ta bonded to 10 Ta, and to N of the species; its sort is unchecked against measurements", "r²SCAN": 0.59, "RPBE": 0.55, "PBEsol": 0.55}], "agreement": {"margin": 0.1, "all methods": {"on_each_member's_sign": {"agree": 2, "disagree": 0}, "on_each_pair's_order": {"agree": 0, "disagree": 0, "too_close_to_tell": 1}}, "RPBE against r²SCAN": {"on_each_member's_sign": {"agree": 2, "disagree": 0}, "on_each_pair's_order": {"agree": 0, "disagree": 0, "too_close_to_tell": 1}, "mean_difference": -0.04, "mean_absolute_difference_as_percent_of_the_mean_size": 6.7, "mean_absolute_difference_in_changes_between_members_as_percent_of_their_mean_size": null}, "PBEsol against r²SCAN": {"on_each_member's_sign": {"agree": 2, "disagree": 0}, "on_each_pair's_order": {"agree": 0, "disagree": 0, "too_close_to_tell": 1}, "mean_difference": -0.035, "mean_absolute_difference_as_percent_of_the_mean_size": 5.9, "mean_absolute_difference_in_changes_between_members_as_percent_of_their_mean_size": null}}}]}